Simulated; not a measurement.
{"formula": "LaRhPt", "space_group": "Imma", "property": "relaxed structure and formation energy", "method": {"name": "r²SCAN", "program": "dft", "known_error": "On alloys and other crystals with few anions or none in our tests, it missed measured formation enthalpies by 0.05 eV per atom and volumes by 1.5% on average. Its competing phases and elements may have used one too. Put on one zero, their energies agreed within 0.13 meV per atom in nine of ten, but about one magnetic run in fifty ended in another state."}, "notes": ["A learned potential took the relaxation's first steps, and DFT finished it. No distortion of lower symmetry was looked for, except any that an order of spins or orbitals brings, so the crystal may be unstable against one.", "The values with spin–orbit coupling rest on a further run, with no atom moved. All the others leave it out.", "The hull is built from a list of measured and predicted phases of these elements, in the same method. Most of those were relaxed by a learned potential and then loosely by DFT, which in a few left the potential's cell as it was.", "In our tests the cohesive energies of 22 transition metals missed by 0.4 eV per atom on average, and a compound carries its elements' errors in proportion.", "The states at the Fermi level are averaged over about 0.1 eV.", "The formation energy is relative to double hcp La, fcc Rh and fcc Pt.", "Our list of phases has no other structure of this formula, so none was compared."], "values": {"formation_energy_eV_per_atom": -0.974, "energy_above_hull_meV_per_atom": 0, "cohesive_energy_eV_per_atom": 5.99, "band_gap_eV": 0.0, "states_at_fermi_level_per_eV_per_atom": 0.65, "unenhanced_sommerfeld_coefficient_mJ_per_K2_per_mol_of_atoms": 1.54, "density_g_per_cm3": 12.55, "volume_Å3_per_atom": 19.26, "magnetic_order": "none", "formation_energy_with_spin_orbit_eV_per_atom": -0.966, "band_gap_with_spin_orbit_eV": 0.0, "states_at_fermi_level_with_spin_orbit_per_eV_per_atom": 0.61, "dimensions_of_bonding": 3, "is_polar": false, "nearest_neighbours_Å": {"Pt–Pt": 2.72, "Rh–Pt": 2.73, "La–Rh": 3.2}, "neighbours": {"La": "6 Rh at 3.20 Å, 6 Pt at 3.21 Å and 4 La (2 at 3.33 and 2 at 3.37 Å)", "Rh": "4 Pt at 2.73 Å, 2 Rh at 2.75 Å and 6 La at 3.20 Å [icosahedron]", "Pt": "2 Pt at 2.72 Å, 4 Rh at 2.73 Å and 6 La at 3.21 Å [icosahedron]"}, "lowest_mixture_of_other_formulas": [{"formula": "La2Rh3Pt", "space_group": "R-3m", "share_of_atoms": 0.667, "formation_energy_eV_per_atom": -0.866, "structure_is_from": "Alexandria"}, {"formula": "La7Pt16", "space_group": "I-42m", "share_of_atoms": 0.256, "formation_energy_eV_per_atom": -1.148, "structure_is_by_analogy": true}, {"formula": "La3Pt4", "space_group": "R-3", "share_of_atoms": 0.078, "formation_energy_eV_per_atom": -1.23, "structure_is_from": "the Materials Project"}], "energy_above_that_mixture_meV_per_atom": -8}, "structure": {"cell": {"a": 5.432, "b": 5.499, "c": 7.738}, "sites": [["La", "4e", 0, 0.25, 0.6259], ["Rh", "4a", 0, 0, 0], ["Pt", "4c", 0.25, 0.25, 0.25]], "relaxed_in": "r²SCAN", "before_relaxation": {"source": "a calculated one from the Open Quantum Materials Database", "space_group": "Imma", "cell": {"a": 5.45, "b": 5.52, "c": 7.763}, "sites": [["La", "4e", 0, 0.25, 0.6258], ["Rh", "4a", 0, 0, 0], ["Pt", "4c", 0.25, 0.25, 0.25]]}}, "notes_on_the_results": {"notes": ["The relaxed crystal is itself among the listed phases, one built by analogy with a form of CeRhPt.", "No lower state came from starting with parallel or opposed spins."]}, "run_times": {"relaxation_and_ground_state": ["The learned potential PET-MAD, first guess at the structure, which DFT may not use (6 atoms): 15 s on 4 vCPUs (AMD EPYC).", "r²SCAN single point, 10 runs: from 7 s (6 atoms, 72 k-points, spin-polarised) to 31 s (12 atoms, 150 k-points, spin-polarised, light settings) on 4 vCPUs (AMD EPYC), summing to 2.8 min.", "r²SCAN single point, 2 runs (12 atoms, 192 k-points, spin-polarised, light settings): 15 to 25 s each on 16 vCPUs (AMD EPYC).", "r²SCAN relaxation (6 atoms, 7×7×7 k-mesh, 5 steps): 28 s on 4 vCPUs (AMD EPYC).", "r²SCAN single point with band energies (6 atoms, 7×7×7 k-mesh, bands at 280 k-points): 31 s on 4 vCPUs (AMD EPYC).", "r²SCAN single point with density of states (6 atoms, 6×6×6 k-mesh, 12×12×12 k-mesh for the density of states): 16 s on 4 vCPUs (AMD EPYC).", "r²SCAN+SOC single point with density of states (6 atoms, 6×6×6 k-mesh, 12×12×12 k-mesh for the density of states): 28 s on 16 vCPUs (AMD EPYC).", "Together these used 35 vCPU-minutes."]}}